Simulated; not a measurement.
{"formula": "Ca3Ni4B4N3", "space_group": "I4/mmm", "property": "Bader charges", "method": {"name": "r²SCAN, with Bader's analysis of the density", "program": "our DFT code", "known_error": "In our tests on over 100 crystals, our DFT code's and VASP's mean charges of an element differed by 0.01 e in the median, and by about 0.3 e at most, in perchlorates, where our DFT code's match a calculation with all the electrons."}, "notes": ["Sites are numbered by element in the order of the structure's list, and are given only where an element's atoms differ by 0.05 e or more.", "A Bader charge is not an oxidation state: in a salt it's usually smaller, and in an alloy it also counts how the atoms share the space.", "Our own script averages the atoms' charges, and gives any maximum of the density on a bond between two like atoms of a non-metal or metalloid to those atoms.", "Electrons between the atoms, as in an electride, count as an atom's unless the density has a maximum there."], "structure": {"cell": {"a": 3.488, "c": 25.596}, "sites": [["Ca", "2a", 0, 0, 0], ["Ca", "4e", 0, 0, 0.2972], ["Ni", "8g", 0, 0.5, 0.1], ["B", "4e", 0, 0, 0.1474], ["B", "4e", 0, 0, 0.4443], ["N", "2b", 0, 0, 0.5], ["N", "4e", 0, 0, 0.2014]], "relaxed_in": "r²SCAN", "starting_structure": "a calculated one, made by putting other elements into a structure from the Materials Project or the Crystallography Open Database and relaxing it with the learned potential PET-OMat"}, "values": {"mean_charges_e": {"Ca": 1.46, "Ni": -0.13, "B": 0.63, "N": -2.14}, "charges_of_unlike_sites_e": {"B1": 0.72, "B2": 0.55, "N1": -2.25, "N2": -2.08}, "mean_basin_volumes_Å3": {"Ca": 11.5, "Ni": 12.4, "B": 6.5, "N": 15.3}}, "ground_state": {"method": "r²SCAN", "program": "our DFT code", "energy_above_hull_meV_per_atom": 16, "magnetic_order": "none"}, "run_times": {"this_property": ["Our DFT code, r²SCAN single point with Bader charges (14 atoms, 675 k-points): 40 s on 4 vCPUs (AMD EPYC)."]}}